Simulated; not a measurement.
{"reaction": "Sn(nPr)Cl3 → SnHCl3 + propene", "what": "β-Hydride elimination from nPr in trichloro(propyl)tin, in the gas", "ligands": {"nPr": "propyl"}, "about": "Each species is calculated as one uncharged molecule in vacuum, in its lowest form found, whatever its form in a real solid, liquid or vapour. Molecules are chosen to fill series, and some have never been made.", "series": ["β-Hydride elimination from nPr in M(nPr)Cl3, in the gas", "β-Hydride elimination from X in SnCl3X, in the gas", "β-Hydride elimination from nPr in Sn(nPr)Z3, in the gas"], "method": {"program": "The DFT code, in Gaussian basis sets, with all electrons and scalar relativity (X2C).", "structures": "Shapes, conformers and spins were searched with the learned potential OrbMol-v2. The lowest few of each spin were then relaxed in PBE0-D3(BJ), which also gave the harmonic vibrations. That used x2c-TZVPPall on C and H, and the energies' basis on other atoms.", "energies": "Single points on those structures, each with a search for lower electronic states, in x2c-TZVPPall (quadruple zeta from K on) with added diffuse functions, and with no counterpoise correction. Open shells are unrestricted, and so is a singlet where that lowers it. Each species has the spin that is lowest in ωB97M-V, which is the main method. ωB97M(2) is a double hybrid.", "CCSD(T)": "On restricted Hartree–Fock orbitals, in x2c-TZVPPall, plus MP2's change on going to x2c-QZVPPall with added diffuse functions. Hf to Hg instead have cc-pwCVTZ-PP and cc-pwCVQZ-PP, with core potentials. The valence is correlated, with any shells just under it, and the rest is frozen. It isn't extrapolated to a complete basis.", "thermal_terms": "An ideal gas at 1 bar, of rigid rotors with PBE0-D3(BJ)'s unscaled harmonic vibrations. The entropy of modes under about 100 cm⁻¹ is damped by Grimme's formula. Only one conformer counts, so entropies and free energies of floppy molecules are rough. All the methods share these terms, and the spin–orbit shift.", "charges_and_bond_orders": "Intrinsic charges and spin populations come from the DFT code's own form of intrinsic atomic orbitals, and bond orders are Wiberg–Mayer indices in similar orbitals.", "spin_orbit_coupling": "Its shift is that of self-consistent two-component PBE0, in a triple-zeta basis with spin–orbit core potentials on heavy atoms. A light degenerate radical has its first-order lowering instead, and a free F, Cl or Br atom has its hydride's shift plus that lowering (an atom's from the DFT code's built-in PBE atom)."}, "check_against_measurements": "This kind of step is unchecked, as the check had no such case. On 16 measured enthalpies of reductive elimination (of H2, CH4, SiH4 or a halogen, mostly from groups 13 and 14), ωB97M-V is off by a mean of 11 kJ/mol (3.7%), and passes the marks that were set beforehand.", "check_of_the_search": "Of 139 random reactions that were searched again, with 2.5 times the effort and other random starts, 0 of 263 species and 2 of 32 saddles came out over 4 kJ/mol lower. The largest fall in a barrier was 41 kJ/mol (13%). The reaction enthalpies moved by a mean of 0.1 kJ/mol (0.04%). That leaves out 1 whose repeat hadn't ended.", "products_less_reactants": {"enthalpy_at_298_K_kJ_per_mol": {"ωB97M-V": 124.5, "PBE0-D3(BJ)": 136.4, "r²SCAN-D4": 128.1, "ωB97M(2)": 127.7, "CCSD(T)": 125.9}, "agreement": "The 5 values agree on its sign. They span 12 kJ/mol, or 10% of ωB97M-V's.", "its_parts_kJ_per_mol": {"ωB97M-V electronic energy": 142.8, "spin–orbit shift": 0.0, "PBE0-D3(BJ) zero-point energy": -19.1, "heating to 298 K": 0.8}, "PBE0-D3(BJ)_entropy_at_298_K_J_per_mol_K": 161, "ωB97M-V_Gibbs_energy_at_1_bar_kJ_per_mol": {"298 K": 77, "500 K": 41, "700 K": 6}, "D3(BJ)_dispersion's_part_of_PBE0's_value_kJ_per_mol": 15.3}, "barrier": {"path": "One step, in the reactant's spin, in which a hydrogen moves from the ligand's β carbon to the centre, through a four-membered ring. No other mechanism was searched, and one may be faster.", "search": "It's the lowest found in 16 tries with the learned potential OrbMol-v2, refined in PBE0-D3(BJ). It was followed downhill to both sides in PBE0-D3(BJ) too.", "check_against_measurements": "This reaction counts as unchecked, as the check had too few cases like it. A check on 9 measured activation energies (of β-hydride elimination from alkyls of B, Al and Ga, and of the decay of SiH4, Si2H6 and GeH4) missed its marks, as only 5 gave a saddle in PBE0. With ωB97M-V added for such saddles, 9 of the same cases give one, and ωB97M-V is off by a mean of 10 kJ/mol (6.3%), and most on Si2H6, whose saddle lies under its products. Its changes between like molecules are 83% off, and too few are clear for a verdict.", "from_the_separate_reactants_to_the_saddle_without_tunnelling": {"enthalpy_at_298_K_kJ_per_mol": {"ωB97M-V": 287.2, "PBE0-D3(BJ)": 281.4, "r²SCAN-D4": 268.3, "ωB97M(2)": 292.2, "CCSD(T)": 293.7}, "agreement": "The 5 values agree on its sign. They span 25 kJ/mol, or 9% of ωB97M-V's.", "its_parts_kJ_per_mol": {"ωB97M-V electronic energy": 304.3, "spin–orbit shift": 0.1, "PBE0-D3(BJ) zero-point energy": -15.9, "heating to 298 K": -1.3}, "PBE0-D3(BJ)_entropy_at_298_K_J_per_mol_K": -11, "ωB97M-V_Gibbs_energy_at_1_bar_kJ_per_mol": {"298 K": 290, "500 K": 291, "700 K": 290}, "D3(BJ)_dispersion's_part_of_PBE0's_value_kJ_per_mol": -2.1}, "saddle_in_PBE0-D3(BJ)": {"imaginary_wavenumber_cm⁻¹": 888, "breaking": [{"bond": "C–H", "length_Å": 1.802, "order": 0.25}, {"bond": "Sn–C", "length_Å": 2.234, "order": 0.56}], "forming": [{"bond": "Sn–H", "length_Å": 1.829, "order": 0.55}], "moving_hydrogen's_intrinsic_charge_e": -0.13, "centre's_intrinsic_charge_e": 1.2, "atoms_Å": "Sn 0.000 0.000 0.000; C 1.056 -3.003 -1.423; C -0.083 -2.415 -0.685; C -0.010 -2.119 0.707; H 2.001 -2.558 -1.112; H 0.942 -2.920 -2.502; H 1.086 -4.067 -1.155; H -0.040 -0.868 -1.609; H -1.074 -2.521 -1.115; H -0.918 -2.235 1.288; H 0.927 -2.328 1.211; Cl 0.036 1.746 1.554; Cl 2.345 0.155 -0.376; Cl -2.359 0.144 -0.277"}}, "rates": {"method": "Transition-state theory for this one path, with no tunnelling or recrossing. It's capped where the step or its reverse would outrun the collisions of hard spheres 5 Å across. It's the forward rate alone, in the high-pressure limit, so a small molecule at a reactor's pressure can be far slower, and a surface far faster. The rates aren't checked against measurements, and an error of 10 kJ/mol changes one 8-fold at 300 °C. The methods share their entropies, whose error can be tenfold too, and isn't in the spread.", "200 °C": {"log10_of_the_rate_per_s": {"ωB97M-V": -19.1, "PBE0-D3(BJ)": -18.5, "r²SCAN-D4": -17.0, "ωB97M(2)": -19.7, "CCSD(T)": -19.8}, "spread_across_methods_in_powers_of_ten": 2.8, "in_ωB97M-V": {"set_by": "the saddle", "ΔH_kJ_per_mol": 287, "log10_of_the_prefactor_of_exp(−ΔH/RT)_per_s": 12.6}}, "300 °C": {"log10_of_the_rate_per_s": {"ωB97M-V": -13.4, "PBE0-D3(BJ)": -12.9, "r²SCAN-D4": -11.7, "ωB97M(2)": -13.9, "CCSD(T)": -14.0}, "spread_across_methods_in_powers_of_ten": 2.3, "in_ωB97M-V": {"set_by": "the saddle", "ΔH_kJ_per_mol": 287, "log10_of_the_prefactor_of_exp(−ΔH/RT)_per_s": 12.8}}, "400 °C": {"log10_of_the_rate_per_s": {"ωB97M-V": -9.4, "PBE0-D3(BJ)": -8.9, "r²SCAN-D4": -7.9, "ωB97M(2)": -9.8, "CCSD(T)": -9.9}, "spread_across_methods_in_powers_of_ten": 2.0, "in_ωB97M-V": {"set_by": "the saddle", "ΔH_kJ_per_mol": 287, "log10_of_the_prefactor_of_exp(−ΔH/RT)_per_s": 12.9}}}, "species": [{"species": "Sn(nPr)Cl3", "name": "trichloro(propyl)tin", "formula": "C3H7Cl3Sn", "spin": "singlet", "starts_relaxed": {"by the learned potential": 24, "by DFT, until clearly higher": 3}, "in_PBE0-D3(BJ)": {"bonds_to_the_centre": [{"ligand": "nPr", "count": 1, "distances_Å": {"Sn–C": 2.136}, "bond_order": 0.84, "relaxed_force_constant_N_per_m": 203, "ligand's_intrinsic_charge_e": -0.14}, {"ligand": "Cl", "count": 3, "distances_Å": {"Sn–Cl": 2.319}, "bond_order": 0.82, "relaxed_force_constant_N_per_m": 223, "ligand's_intrinsic_charge_e": -0.37}], "angles_degrees": {"C–Sn–Cl": [111, 112, 114], "Cl–Sn–Cl": [106]}, "centre's_charge_e": {"intrinsic": 1.25, "Bader": 1.89}, "dipole_moment_D": 4.06, "highest_filled_level_eV": -8.64, "orbital_gap_eV": 6.7, "zero_point_energy_kJ_per_mol": 255.9, "entropy_at_298_K_J_per_mol_K": 448, "strongest_harmonic_infrared_bands_[cm⁻¹,km/mol]": [[379, 133], [731, 22], [3043, 28], [3112, 31], [3134, 23]], "atoms_Å": "Sn 0.000 0.000 0.000; C 2.324 0.266 -2.538; C 2.831 0.366 -1.111; C 2.069 -0.514 -0.135; H 2.938 0.860 -3.215; H 1.298 0.636 -2.628; H 2.334 -0.767 -2.891; H 2.796 1.407 -0.777; H 3.884 0.070 -1.074; H 2.446 -0.440 0.886; H 2.085 -1.566 -0.430; Cl -0.328 2.273 -0.318; Cl -0.890 -0.505 2.078; Cl -1.349 -1.074 -1.547"}}, {"species": "SnHCl3", "name": "trichlorohydridotin", "formula": "HCl3Sn", "spin": "singlet", "starts_relaxed": {"by the learned potential": 16, "by DFT, until clearly higher": 3}, "in_PBE0-D3(BJ)": {"bonds_to_the_centre": [{"ligand": "H", "count": 1, "distances_Å": {"Sn–H": 1.694}, "bond_order": 0.86, "relaxed_force_constant_N_per_m": 234, "ligand's_intrinsic_charge_e": -0.12}, {"ligand": "Cl", "count": 3, "distances_Å": {"Sn–Cl": 2.302}, "bond_order": 0.85, "relaxed_force_constant_N_per_m": 241, "ligand's_intrinsic_charge_e": -0.35}], "angles_degrees": {"Cl–Sn–Cl": [107], "Cl–Sn–H": [112]}, "centre's_charge_e": {"intrinsic": 1.18, "Bader": 1.91}, "dipole_moment_D": 2.01, "highest_filled_level_eV": -9.43, "orbital_gap_eV": 7.14, "zero_point_energy_kJ_per_mol": 27.5, "entropy_at_298_K_J_per_mol_K": 344, "strongest_harmonic_infrared_bands_[cm⁻¹,km/mol]": [[130, 10], [379, 12], [391, 166], [550, 106], [1995, 54]], "atoms_Å": "Sn 0.000 0.000 0.000; H 0.403 -1.642 0.093; Cl 0.072 0.768 -2.169; Cl 1.448 1.296 1.235; Cl -2.123 0.397 0.797"}}, {"species": "propene", "name": "propene", "formula": "C3H6", "smiles": "C=CC", "spin": "singlet"}], "run_times": ["search over shapes, conformers and spins, with the learned potential OrbMol-v2, 3 runs (5 to 14 atoms): 15 to 99 s each on 4 vCPUs (AMD EPYC).", "PBE0-D3(BJ) relaxations and vibrations, in the DFT code (14 atoms): 279 s on 8 vCPUs (AMD EPYC).", "single points in four functionals, with PBE0's charges and bond orders, in the DFT code, 2 runs (14 atoms): 123 to 134 s each on 8 vCPUs (AMD EPYC).", "PBE0-D3(BJ) relaxations and vibrations, in the DFT code, 2 runs (5 to 9 atoms): 12 to 169 s each on 4 vCPUs (AMD EPYC).", "single points in four functionals, with PBE0's charges and bond orders, in the DFT code, 2 runs (5 to 9 atoms): 27 to 54 s each on 4 vCPUs (AMD EPYC).", "PBE0 single points without and with spin–orbit coupling, in the DFT code, 4 runs (5 to 14 atoms): 4 to 25 s each on 4 vCPUs (AMD EPYC).", "CCSD(T) in a triple-zeta basis, and MP2 in a quadruple-zeta one, in the DFT code, 2 runs (14 atoms): 230 to 248 s each on 16 vCPUs (AMD EPYC).", "CCSD(T) in a triple-zeta basis, and MP2 in a quadruple-zeta one, in the DFT code, 2 runs (5 to 9 atoms): 7 to 21 s each on 8 vCPUs (AMD EPYC).", "search for the saddle point, with the learned potential OrbMol-v2 (14 atoms): 182 s on 4 vCPUs (AMD EPYC).", "PBE0-D3(BJ) saddle search and vibrations, in the DFT code (14 atoms): 582 s on 8 vCPUs (AMD EPYC)."]}